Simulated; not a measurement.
{"material": "amorphous SiO₂/largely crystalline HfO₂ with an oxide layer of 75% Ba and 25% Tb", "family": "dipole layers between amorphous silica and largely crystalline hafnia", "design": {"dopant": "Tb", "codopant": "Ba", "share": 75}, "added_cations_1e14_per_cm2": {"Ba": 5.44, "Tb": 1.81}, "method": "Learned potentials made this structure. NEP89 quenched the two films, and PET-MAD relaxed them, and then, with every mass set to 25 u, melted the middle of the stack at 5000 K, held it at 3200 K for 4.5 ps, cooled it to 1400 K in 9 ps and then to 100 K, and relaxed it. r²SCAN in our DFT code at 500 eV (PAW, Γ point, dipole correction) then relaxed it for up to 12 steps, towards 0.12 eV/Å. Atoms tagged 0 stayed where the potentials put them, and those tagged 2 moved as one body. The undoped stacks' and crystalline oxides' values were calculated beforehand in our DFT code, with the same PAW files. A threshold shift is the vacuum step of a blank, which is the same stack with a layer of HfO₂, less this stack's. The learned potential is poor for open 4f shells, so it melted Y in place of Tb, and only the DFT relaxation tells the two apart. There Tb is trivalent, with its 4f electrons held in the core, so their levels are left out of the gap.", "check_against_measurements": "This method missed its check: for six elements, differences between mean shifts were 0.32 V off, where 0.25 was allowed and predicting no change gives 0.44. That supports a large change's direction, and not its size. The other quantities are unchecked. No measured shift was compared for Ba. No measured shift was compared for Tb.", "limits": "There is no silicon channel, gate metal or fixed charge, and the layer was put at the interface by hand. The potentials have no explicit long-range electrostatics. PET-MAD's energies favour large dipoles more than r²SCAN's do, so it probably exaggerates differences between layers. The slab's free faces can set its gap. The melt's height is fixed by an assumed volume for each oxide, which the added thickness mostly repeats.", "note": "This is one small glass. Its step scatters from glass to glass by 0.6 to 1.2 V, depending on the layer, so only the mean of many is a prediction. A state's shares are as our DFT code divides it among the atoms, and another division would give other shares.", "caution": "Some of these results are doubtful; see the notes after them.", "zero_of_the_shifts": "The blank only adds HfO₂ to HfO₂, which should shift nothing, yet its vacuum step lies 0.26 ± 0.05 V from that of the stack with no layer, for an unknown cause. So the zero of these shifts is unsure by about that much, and those from the blank were mostly more negative than the measured ones.", "threshold_shift_of_all_cells_V": {"mean": -1.059, "standard_error": 0.084, "cells": 127, "mean_from_the_stack_with_no_layer": -0.798}, "r2SCAN": {"vacuum_step_hafnia_less_silica_eV": -0.134, "slab_gap_eV": 3.849, "highest_filled_state_shares": {"O": 0.94, "Si": 0.0, "Hf": 0.05, "Ba": 0.01, "Tb": 0.0}, "lowest_empty_state_shares": {"O": 0.66, "Si": 0.19, "Hf": 0.03, "Ba": 0.11, "Tb": 0.01}, "threshold_shift_V": -1.541, "largest_force_left_eV_per_angstrom": 0.1, "dopants": {"Ba": {"effective_coordination_number": 5.41, "oxygen_bond_angstrom": 2.673, "share_of_its_oxygens_on_Si": 0.45, "share_of_its_oxygens_on_Hf": 0.67}, "Tb": {"effective_coordination_number": 5.52, "oxygen_bond_angstrom": 2.276, "share_of_its_oxygens_on_Si": 0.2, "share_of_its_oxygens_on_Hf": 0.8}}, "Si_O_Si_bridges": 43, "oxygens_on_one_Si": 10, "O_O_bonds": 0}, "structure_from_the_learned_potentials": {"cell_angstrom": [10.5, 10.5, 30.0], "elements": "O O O Si O O O Si Si Si O O O O Si O O O O O O O O O O Si Si O O O Si Si O Si O O Si O O O Si Si Si O Si O O Si O O O O O O O O Si O Si O O Si Si O Si O Si Si O Si O O O Hf O O Hf O O Hf O O O Hf O O Hf Hf Hf O O Hf Hf O O O Hf Hf O O O O O O O Hf O Hf Hf Hf O O O O O O O Hf O O Hf O O Hf O Hf O O O Hf Hf O Hf O O O O O O O O Hf Hf O O O Ba O O O Ba Ba Ba Ba O O Tb Ba Tb O O", "tags": "10011101101011011000001010011010111000100000101001110010001011000011011122122111111212222111221121222212211112121222111122112111111121211222212111111111111111111", "positions_angstrom": [[0.596, 10.162, 11.41], [8.244, 7.063, 5.313], [1.873, 1.411, 7.132], [2.145, 4.324, 10.763], [2.417, 2.335, 14.363], [2.086, 5.941, 10.331], [1.326, 9.439, 7.401], [7.516, 7.539, 10.455], [10.094, 2.828, 9.711], [7.905, 9.722, 8.608], [8.522, 3.838, 16.747], [9.821, 8.393, 6.591], [8.371, 6.879, 16.24], [5.039, 2.194, 13.976], [4.308, 3.884, 6.521], [2.489, 1.394, 11.749], [5.969, 2.824, 10.13], [9.495, 9.501, 8.938], [7.973, 9.884, 5.397], [5.726, 4.216, 5.798], [7.394, 2.097, 5.665], [3.8, 10.243, 7.626], [0.229, 1.772, 13.03], [7.485, 3.846, 7.714], [7.64, 6.231, 9.468], [7.238, 3.66, 6.101], [0.405, 1.994, 6.881], [1.091, 3.374, 9.995], [6.313, 7.345, 11.534], [1.698, 5.361, 7.868], [6.257, 7.949, 13.069], [2.68, 9.256, 8.249], [3.672, 3.94, 10.59], [2.198, 10.291, 11.271], [9.502, 1.748, 10.798], [7.784, 0.582, 7.727], [1.443, 4.853, 6.337], [3.001, 4.612, 5.827], [3.855, 2.607, 16.575], [8.394, 4.509, 5.323], [8.338, 4.94, 8.572], [3.43, 1.327, 7.522], [1.965, 6.646, 8.807], [0.536, 7.417, 8.864], [9.08, 8.528, 12.759], [4.382, 4.26, 8.125], [9.158, 4.138, 9.699], [0.031, 8.687, 7.994], [7.431, 8.528, 7.57], [2.466, 9.883, 9.724], [4.027, 8.66, 17.285], [8.904, 7.811, 11.289], [0.649, 3.451, 6.244], [0.347, 5.81, 5.534], [7.131, 9.14, 9.922], [4.195, 2.248, 6.434], [9.213, 5.822, 5.849], [9.158, 5.789, 7.476], [5.149, 5.836, 15.144], [9.852, 1.128, 6.001], [1.787, 3.954, 12.352], [1.776, 2.37, 12.877], [8.248, 0.815, 6.173], [3.086, 7.684, 8.188], [8.273, 8.459, 6.154], [10.147, 2.132, 8.277], [3.925, 1.86, 15.072], [4.632, 3.258, 9.443], [3.798, 1.894, 8.994], [10.023, 0.722, 11.957], [3.134, 9.402, 12.15], [5.729, 9.403, 13.326], [9.167, 1.085, 22.412], [5.244, 9.922, 23.112], [3.509, 0.613, 19.005], [3.97, 2.779, 24.31], [5.443, 6.242, 22.8], [0.866, 10.161, 20.524], [9.507, 7.918, 22.035], [3.174, 4.957, 20.368], [2.09, 8.195, 15.498], [9.712, 7.849, 18.66], [1.662, 8.464, 18.478], [2.863, 7.805, 24.056], [5.335, 6.85, 13.867], [1.075, 4.455, 22.617], [5.337, 2.709, 22.77], [7.797, 1.042, 23.948], [0.405, 6.451, 22.6], [5.421, 6.552, 16.598], [1.032, 6.271, 16.887], [9.758, 4.029, 20.2], [2.623, 4.458, 23.919], [3.424, 9.76, 24.505], [9.004, 3.943, 22.143], [7.191, 6.875, 21.724], [0.004, 2.653, 22.876], [4.538, 2.31, 18.528], [6.042, 8.191, 23.601], [6.892, 6.03, 24.297], [3.829, 4.362, 22.274], [6.357, 4.428, 22.393], [3.532, 5.618, 15.216], [8.757, 9.563, 23.91], [1.168, 8.4, 23.147], [0.85, 6.617, 18.961], [2.992, 5.971, 18.584], [8.311, 7.542, 20.132], [6.477, 4.451, 20.08], [8.018, 7.664, 23.471], [5.755, 9.554, 21.166], [9.166, 2.712, 24.429], [7.294, 1.335, 16.008], [1.492, 2.788, 24.482], [1.593, 6.214, 24.361], [1.147, 0.796, 22.941], [8.074, 3.194, 19.664], [10.216, 9.888, 18.704], [1.004, 1.084, 18.243], [9.858, 6.027, 20.575], [10.254, 9.892, 22.348], [3.896, 7.832, 22.398], [6.131, 1.066, 18.559], [7.695, 2.207, 17.674], [6.18, 0.099, 24.687], [3.103, 6.991, 16.784], [8.711, 0.725, 18.562], [0.482, 2.57, 20.831], [6.039, 3.789, 18.142], [7.068, 10.425, 20.007], [7.326, 5.482, 16.97], [1.856, 6.385, 20.878], [7.929, 4.356, 23.795], [10.481, 9.746, 16.708], [6.46, 0.981, 22.383], [6.996, 8.731, 19.021], [3.795, 0.313, 15.454], [6.69, 2.795, 24.278], [9.322, 6.088, 23.807], [3.846, 0.983, 22.434], [4.048, 6.07, 24.319], [1.869, 1.316, 19.949], [2.722, 1.178, 24.08], [4.983, 5.829, 20.523], [2.86, 3.17, 19.42], [6.315, 4.735, 15.165], [3.95, 8.444, 19.869], [0.513, 4.564, 18.807], [10.388, 8.108, 13.565], [7.544, 5.888, 19.013], [2.452, 7.267, 13.136], [7.502, 2.807, 14.137], [6.204, 9.429, 16.166], [5.273, 0.727, 11.682], [8.897, 10.234, 12.595], [5.244, 2.909, 20.51], [2.343, 10.013, 16.863], [1.312, 3.694, 16.667], [10.309, 7.822, 15.84], [8.852, 9.625, 20.566], [7.806, 7.985, 13.63]]}, "structure_after_r2SCAN": {"cell_angstrom": [10.5, 10.5, 30.0], "elements": "O O O Si O O O Si Si Si O O O O Si O O O O O O O O O O Si Si O O O Si Si O Si O O Si O O O Si Si Si O Si O O Si O O O O O O O O Si O Si O O Si Si O Si O Si Si O Si O O O Hf O O Hf O O Hf O O O Hf O O Hf Hf Hf O O Hf Hf O O O Hf Hf O O O O O O O Hf O Hf Hf Hf O O O O O O O Hf O O Hf O O Hf O Hf O O O Hf Hf O Hf O O O O O O O O Hf Hf O O O Ba O O O Ba Ba Ba Ba O O Tb Ba Tb O O", "tags": "10011101101011011000001010011010111000100000101001110010001011000011011122122111111212222111221121222212211112121222111122112111111121211222212111111111111111111", "positions_angstrom": [[0.686, 10.156, 11.441], [8.244, 7.063, 5.313], [1.873, 1.411, 7.132], [2.166, 4.325, 10.749], [2.527, 2.365, 14.315], [2.102, 5.94, 10.318], [1.326, 9.439, 7.401], [7.528, 7.536, 10.431], [10.118, 2.832, 9.711], [7.905, 9.722, 8.608], [8.587, 3.942, 16.609], [9.821, 8.393, 6.591], [8.385, 6.999, 16.16], [5.148, 2.302, 13.885], [4.308, 3.884, 6.521], [2.542, 1.423, 11.715], [6.009, 2.847, 10.066], [9.495, 9.501, 8.938], [7.973, 9.884, 5.397], [5.726, 4.216, 5.798], [7.394, 2.097, 5.665], [3.8, 10.243, 7.626], [0.307, 1.762, 13.036], [7.485, 3.846, 7.714], [7.636, 6.224, 9.446], [7.238, 3.66, 6.101], [0.405, 1.994, 6.881], [1.116, 3.39, 9.956], [6.338, 7.33, 11.507], [1.698, 5.361, 7.868], [6.324, 7.974, 13.028], [2.68, 9.256, 8.249], [3.695, 3.943, 10.586], [2.28, 10.32, 11.254], [9.574, 1.745, 10.811], [7.784, 0.582, 7.727], [1.443, 4.853, 6.337], [3.001, 4.612, 5.827], [3.986, 2.651, 16.488], [8.394, 4.509, 5.323], [8.338, 4.94, 8.572], [3.43, 1.327, 7.522], [1.965, 6.646, 8.807], [0.536, 7.417, 8.864], [9.141, 8.503, 12.698], [4.382, 4.26, 8.125], [9.166, 4.133, 9.694], [0.031, 8.687, 7.994], [7.431, 8.528, 7.57], [2.452, 9.897, 9.702], [4.13, 8.736, 17.177], [8.938, 7.803, 11.22], [0.649, 3.451, 6.244], [0.347, 5.81, 5.534], [7.132, 9.141, 9.912], [4.195, 2.248, 6.434], [9.213, 5.822, 5.849], [9.158, 5.789, 7.476], [5.178, 5.873, 15.067], [9.852, 1.128, 6.001], [1.793, 3.957, 12.324], [1.843, 2.38, 12.86], [8.248, 0.815, 6.173], [3.086, 7.684, 8.188], [8.273, 8.459, 6.154], [10.147, 2.132, 8.277], [4.064, 1.917, 14.993], [4.642, 3.258, 9.435], [3.798, 1.894, 8.994], [10.101, 0.709, 11.969], [3.272, 9.442, 12.077], [5.885, 9.458, 13.268], [9.243, 1.175, 22.288], [5.32, 10.012, 22.989], [3.631, 0.68, 18.925], [4.046, 2.869, 24.186], [5.519, 6.332, 22.676], [0.96, 10.231, 20.411], [9.584, 8.008, 21.906], [3.234, 5.041, 20.258], [2.179, 8.276, 15.397], [9.804, 7.954, 18.534], [1.771, 8.521, 18.336], [2.939, 7.895, 23.932], [5.347, 6.938, 13.828], [1.151, 4.545, 22.493], [5.413, 2.799, 22.646], [7.873, 1.132, 23.824], [0.482, 6.541, 22.476], [5.444, 6.588, 16.517], [1.108, 6.338, 16.79], [9.864, 4.108, 20.092], [2.699, 4.548, 23.795], [3.5, 9.85, 24.381], [9.082, 4.036, 22.014], [7.267, 6.962, 21.587], [0.081, 2.743, 22.753], [4.65, 2.38, 18.456], [6.118, 8.28, 23.478], [6.968, 6.12, 24.173], [3.905, 4.452, 22.15], [6.433, 4.518, 22.269], [3.564, 5.65, 15.127], [8.833, 9.653, 23.786], [1.245, 8.49, 23.023], [0.925, 6.704, 18.855], [3.076, 6.041, 18.477], [8.39, 7.64, 20.01], [6.566, 4.558, 19.973], [8.094, 7.754, 23.347], [5.867, 9.627, 21.052], [9.242, 2.802, 24.306], [7.418, 1.422, 15.889], [1.568, 2.878, 24.358], [1.669, 6.304, 24.237], [1.223, 0.886, 22.818], [8.178, 3.318, 19.526], [10.318, 10.0, 18.593], [1.147, 1.156, 18.154], [9.921, 6.113, 20.434], [10.33, 9.982, 22.224], [3.973, 7.922, 22.274], [6.249, 1.153, 18.438], [7.79, 2.298, 17.555], [6.257, 0.189, 24.564], [3.183, 7.079, 16.698], [8.836, 0.853, 18.453], [0.586, 2.646, 20.716], [6.122, 3.884, 18.034], [7.168, 10.529, 19.909], [7.377, 5.565, 16.868], [1.928, 6.481, 20.764], [8.005, 4.446, 23.671], [10.572, 9.853, 16.6], [6.536, 1.071, 22.259], [7.098, 8.86, 18.884], [3.974, 0.36, 15.33], [6.767, 2.885, 24.154], [9.398, 6.178, 23.683], [3.923, 1.073, 22.31], [4.124, 6.16, 24.195], [1.991, 1.38, 19.874], [2.798, 1.268, 23.957], [5.048, 5.902, 20.399], [2.963, 3.238, 19.318], [6.377, 4.817, 15.05], [4.069, 8.506, 19.754], [0.655, 4.643, 18.732], [10.458, 8.077, 13.479], [7.596, 6.004, 18.89], [2.53, 7.308, 13.093], [7.624, 2.938, 14.051], [6.352, 9.494, 16.142], [5.345, 0.782, 11.719], [8.967, 10.208, 12.562], [5.366, 2.98, 20.4], [2.461, 10.113, 16.753], [1.475, 3.753, 16.616], [10.376, 7.894, 15.791], [8.942, 9.721, 20.443], [7.88, 7.932, 13.558]]}, "notes_on_the_results": {"known_limit": "Where our DFT code holds a lanthanide's 4f shell in the core, it uses pslibrary's PAW files with an added f projector. That projector was set by agreement with VASP, so a repeat in VASP isn't wholly independent. "}, "run_times": ["melt and quench of 2 cells with the learned potential PET-MAD, 64 runs (161 atoms): 2,252 to 5,806 s each on 4 vCPUs (AMD EPYC, Intel Xeon).", "r²SCAN relaxation in our DFT code, 127 runs (161 atoms): 147 to 1,047 s each on 16 vCPUs (AMD EPYC, Intel Xeon).", "HSE06 single point in our DFT code, 4 runs (161 atoms): 501 to 868 s each on 16 vCPUs (AMD EPYC, Intel Xeon)."]}